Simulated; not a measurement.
{"material": "Ge/AlAs₀.₅P₀.₅ on Ge(110)", "family": "junctions between semiconductors of different families", "design": {"substrate": "Ge", "face": "110", "first": "Ge", "second": "AlAs0.5P0.5"}, "junction": "Ge/AlAs₀.₅P₀.₅ on Ge(110)", "substrate": "Ge", "face": "110", "method": "VASP. Each layer is strained to the substrate's lattice and relaxed in r²SCAN+rVV10. Its band edges are HSE06's, plus the shift that spin–orbit coupling gives the valence edge in r²SCAN. A superlattice of the two, relaxed in r²SCAN, lines them up. An alloy's conduction edge is the centre of its lowest unfolded valley. Its valence edge comes from the centre of its cell's three top levels, split again by the standard three-band formula, with its parents' calculated splitting under this strain and the cell's own strength of spin–orbit coupling.", "check_against_measurements": {"summary": "Against 14 measured junctions between families, the barrier for holes missed by 0.38 eV on average and by up to 0.75. Ten have germanium or its tin alloy as one side, six of them from one laboratory, and all ten steps came out too large in size. Only two join a III–V to a II–VI, and both came out about 0.2 eV too small. The other two, with silicon and copper chloride, came out 0.6 eV too small, and silicon-rich layers were left out of these rules after that was seen. Ten were measured on (001), where the offset depends on the interface's make-up, and all were calculated on (110). Barriers for electrons missed by 0.34 on average, their changes were no better than predicting none, and the gaps weren't scored.", "properties": {"barrier for holes": {"bar": "missed, with values 0.38 eV off on average against a bar of 0.34, though its error in a change is 0.17 where predicting no change has 0.49", "least_change_taken_as_resolved": "0.65 eV"}}, "failed": {"barrier for electrons": "an error in a change of 0.34 eV, against a bar of 0.17 and 0.33 for predicting no change"}}, "limits": "The atoms are at rest and the interfaces abrupt. Each layer is taken as coherent and uniform, whether or not it could be grown so. This method's gaps are mostly too small, by up to about 0.3 eV in cubic III–V compounds, 0.5 in cubic II–VI ones and 0.9 in ZnO, so it can close a narrow gap that is really open. Real interfaces between families mix and dope each other, which is left out. Against the centre of the top levels in cells of 256 atoms, in r²SCAN without spin–orbit coupling, an alloy's valence edge was mostly within 0.04 eV, but up to 0.12 too low in alloys of very unlike anions, whose highest, partly localised level lay up to 0.18 above it. The small cell also mixes the valleys, so the conduction edge can lie 0.3 eV above the cell's lowest level, and is then uncertain by about 0.1.", "definition": "A barrier is the step in energy that a carrier meets in passing from the first layer into the second, as the mean of the superlattice's two interfaces. For electrons it is the second layer's conduction edge less the first's, and for holes the first layer's valence edge less the second's.", "barriers_eV": {"HSE06": {"electrons": -0.146, "holes": 1.365}, "HSE06 with spin–orbit coupling": {"electrons": -0.146, "holes": 1.43}}, "alignment_as_calculated": "of type II, with electrons in the second layer and holes in the first, whose edges lie 0.57 eV apart (within the method's error of touching), though its smaller barrier is near enough to zero for the method's error to change the type", "first_layer": {"material": "Ge", "cell": "four atoms", "unstrained_a_by_Vegards_law_A": 5.65, "mean_strain_in_plane_percent": 0.0, "strain_along_growth_axis_percent": -0.0, "mean_tensile_stress_in_plane_GPa": -0.1, "mean_bond_lengths_A": {"Ge–Ge": 2.447}, "band_gap_eV": {"HSE06": 0.812, "HSE06 with spin–orbit coupling": 0.716}, "HSE06_valleys_above_conduction_edge_eV": {"L": [-0.0, -0.0, 0.0, 0.0], "Γ": [0.09], "Δ": [0.24, 0.24, 0.24], "X": [0.44, 0.44, 0.44]}, "r2SCAN_splitting_of_top_two_valence_bands_eV": 0.0, "structure_before_relaxing": {"cell_A": [[3.995, 0.0, 0.0], [0.0, 5.65, 0.0], [0.0, 0.0, 3.995]], "symbols": ["Ge", "Ge", "Ge", "Ge"], "positions_A": [[0.0, 0.0, 0.999], [0.0, 1.412, 2.996], [1.998, 2.825, 2.996], [1.998, 4.238, 0.999]]}, "structure_after_relaxing": {"cell_A": [[3.995, 0.0, 0.0], [0.0, 5.65, 0.0], [0.0, 0.0, 3.995]], "symbols": ["Ge", "Ge", "Ge", "Ge"], "positions_A": [[0.0, 0.0, 0.999], [0.0, 1.412, 2.996], [1.998, 2.825, 2.996], [1.998, 4.238, 0.999]]}}, "second_layer": {"material": "AlAs0.5P0.5", "cell": "one special quasirandom structure of 32 atoms", "unstrained_a_by_Vegards_law_A": 5.564, "mean_strain_in_plane_percent": 1.55, "strain_along_growth_axis_percent": -0.89, "mean_tensile_stress_in_plane_GPa": 2.7, "mean_bond_lengths_A": {"Al–As": 2.461, "Al–P": 2.395}, "band_gap_eV": {"HSE06": 2.03, "HSE06 with spin–orbit coupling": 2.0}, "HSE06_valleys_above_conduction_edge_eV": {"X": [0.0, 0.0, 0.02], "Δ": [0.15, 0.15, 0.17], "L": [0.87, 0.87, 1.07, 1.07], "Γ": [1.11]}, "splitting_of_top_two_valence_bands_from_its_parents_under_this_strain_eV": 0.145, "small_cells_own_highest_level_above_the_valence_edge_eV": 0.02, "structure_before_relaxing": {"cell_A": [[7.99, 0.0, 0.0], [0.0, 11.3, 0.0], [0.0, 0.0, 7.797]], "symbols": ["Al", "As", "Al", "As", "Al", "As", "Al", "As", "Al", "P", "Al", "As", "Al", "As", "Al", "P", "Al", "P", "Al", "As", "Al", "As", "Al", "P", "Al", "P", "Al", "P", "Al", "P", "Al", "P"], "positions_A": [[0.0, 0.0, 0.975], [0.0, 1.412, 2.924], [1.998, 2.825, 2.924], [1.998, 4.238, 0.975], [0.0, 0.0, 4.873], [0.0, 1.412, 6.822], [1.998, 2.825, 6.822], [1.998, 4.238, 4.873], [0.0, 5.65, 0.975], [0.0, 7.062, 2.924], [1.998, 8.475, 2.924], [1.998, 9.888, 0.975], [0.0, 5.65, 4.873], [0.0, 7.062, 6.822], [1.998, 8.475, 6.822], [1.998, 9.888, 4.873], [3.995, 0.0, 0.975], [3.995, 1.412, 2.924], [5.993, 2.825, 2.924], [5.993, 4.238, 0.975], [3.995, 0.0, 4.873], [3.995, 1.412, 6.822], [5.993, 2.825, 6.822], [5.993, 4.238, 4.873], [3.995, 5.65, 0.975], [3.995, 7.062, 2.924], [5.993, 8.475, 2.924], [5.993, 9.888, 0.975], [3.995, 5.65, 4.873], [3.995, 7.062, 6.822], [5.993, 8.475, 6.822], [5.993, 9.888, 4.873]]}, "structure_after_relaxing": {"cell_A": [[7.99, 0.0, 0.0], [0.0, 11.3, 0.0], [0.0, 0.0, 7.798]], "symbols": ["Al", "As", "Al", "As", "Al", "As", "Al", "As", "Al", "P", "Al", "As", "Al", "As", "Al", "P", "Al", "P", "Al", "As", "Al", "As", "Al", "P", "Al", "P", "Al", "P", "Al", "P", "Al", "P"], "positions_A": [[-0.051, -0.057, 0.977], [-0.014, 1.4, 2.939], [2.048, 2.77, 2.927], [2.013, 4.271, 0.991], [-0.002, -0.102, 4.871], [-0.016, 1.398, 6.808], [1.999, 2.815, 6.822], [2.011, 4.272, 4.859], [-0.002, 5.689, 1.024], [-0.015, 7.096, 2.94], [2.0, 8.423, 2.97], [2.011, 9.875, 0.988], [-0.049, 5.645, 4.827], [-0.013, 7.096, 6.81], [2.047, 8.466, 6.776], [2.013, 9.872, 4.858], [4.044, -0.013, 1.022], [4.011, 1.395, 2.94], [5.944, 2.816, 2.971], [5.978, 4.27, 0.989], [3.998, -0.058, 4.829], [4.01, 1.398, 6.81], [5.99, 2.862, 6.775], [5.977, 4.271, 4.858], [3.998, 5.734, 0.977], [4.009, 7.096, 2.939], [5.989, 8.466, 2.928], [5.977, 9.87, 0.99], [4.042, 5.689, 4.871], [4.011, 7.095, 6.808], [5.945, 8.509, 6.821], [5.979, 9.872, 4.86]]}}, "superlattice_before_relaxing": {"cell_A": [[7.99, 0.0, 0.0], [0.0, 11.3, 0.0], [0.0, 0.0, 31.578]], "symbols": ["Ge", "Ge", "Ge", "Ge", "Ge", "Ge", "Ge", "Ge", "Ge", "Ge", "Ge", "Ge", "Ge", "Ge", "Ge", "Ge", "Ge", "Ge", "Ge", "Ge", "Ge", "Ge", "Ge", "Ge", "Ge", "Ge", "Ge", "Ge", "Ge", "Ge", "Ge", "Ge", "Ge", "Ge", "Ge", "Ge", "Ge", "Ge", "Ge", "Ge", "Ge", "Ge", "Ge", "Ge", "Ge", "Ge", "Ge", "Ge", "Ge", "Ge", "Ge", "Ge", "Ge", "Ge", "Ge", "Ge", "Ge", "Ge", "Ge", "Ge", "Ge", "Ge", "Ge", "Ge", "Al", "As", "Al", "As", "Al", "As", "Al", "As", "Al", "P", "Al", "As", "Al", "As", "Al", "P", "Al", "P", "Al", "As", "Al", "As", "Al", "P", "Al", "P", "Al", "P", "Al", "P", "Al", "P", "Al", "As", "Al", "As", "Al", "As", "Al", "As", "Al", "P", "Al", "As", "Al", "As", "Al", "P", "Al", "P", "Al", "As", "Al", "As", "Al", "P", "Al", "P", "Al", "P", "Al", "P", "Al", "P"], "positions_A": [[7.99, 0.0, 0.999], [7.99, 1.412, 2.996], [1.998, 2.825, 2.996], [1.998, 4.238, 0.999], [7.99, 0.0, 4.994], [7.99, 1.412, 6.992], [1.998, 2.825, 6.992], [1.998, 4.238, 4.994], [7.99, 0.0, 8.989], [7.99, 1.412, 10.987], [1.998, 2.825, 10.987], [1.998, 4.238, 8.989], [7.99, 0.0, 12.984], [7.99, 1.412, 14.982], [1.998, 2.825, 14.982], [1.998, 4.238, 12.984], [7.99, 5.65, 0.999], [7.99, 7.062, 2.996], [1.998, 8.475, 2.996], [1.998, 9.888, 0.999], [7.99, 5.65, 4.994], [7.99, 7.062, 6.992], [1.998, 8.475, 6.992], [1.998, 9.888, 4.994], [7.99, 5.65, 8.989], [7.99, 7.062, 10.987], [1.998, 8.475, 10.987], [1.998, 9.888, 8.989], [7.99, 5.65, 12.984], [7.99, 7.062, 14.982], [1.998, 8.475, 14.982], [1.998, 9.888, 12.984], [3.995, 0.0, 0.999], [3.995, 1.412, 2.996], [5.993, 2.825, 2.996], [5.993, 4.238, 0.999], [3.995, 0.0, 4.994], [3.995, 1.412, 6.992], [5.993, 2.825, 6.992], [5.993, 4.238, 4.994], [3.995, 0.0, 8.989], [3.995, 1.412, 10.987], [5.993, 2.825, 10.987], [5.993, 4.238, 8.989], [3.995, 0.0, 12.984], [3.995, 1.412, 14.982], [5.993, 2.825, 14.982], [5.993, 4.238, 12.984], [3.995, 5.65, 0.999], [3.995, 7.062, 2.996], [5.993, 8.475, 2.996], [5.993, 9.888, 0.999], [3.995, 5.65, 4.994], [3.995, 7.062, 6.992], [5.993, 8.475, 6.992], [5.993, 9.888, 4.994], [3.995, 5.65, 8.989], [3.995, 7.062, 10.987], [5.993, 8.475, 10.987], [5.993, 9.888, 8.989], [3.995, 5.65, 12.984], [3.995, 7.062, 14.982], [5.993, 8.475, 14.982], [5.993, 9.888, 12.984], [7.94, 11.243, 16.958], [7.976, 1.4, 18.92], [2.048, 2.77, 18.908], [2.013, 4.271, 16.971], [7.989, 11.198, 20.851], [7.974, 1.398, 22.789], [1.999, 2.815, 22.803], [2.011, 4.272, 20.84], [7.989, 5.689, 17.005], [7.976, 7.096, 18.921], [2.0, 8.423, 18.951], [2.011, 9.875, 16.969], [7.942, 5.645, 20.807], [7.977, 7.096, 22.791], [2.047, 8.466, 22.757], [2.013, 9.872, 20.839], [4.044, 11.287, 17.003], [4.011, 1.395, 18.921], [5.944, 2.816, 18.952], [5.978, 4.27, 16.97], [3.998, 11.242, 20.809], [4.01, 1.398, 22.791], [5.99, 2.862, 22.755], [5.977, 4.271, 20.838], [3.998, 5.734, 16.957], [4.009, 7.096, 18.919], [5.989, 8.466, 18.909], [5.977, 9.87, 16.97], [4.042, 5.689, 20.851], [4.011, 7.095, 22.789], [5.945, 8.509, 22.802], [5.979, 9.872, 20.841], [7.94, 11.243, 24.756], [7.976, 1.4, 26.718], [2.048, 2.77, 26.706], [2.013, 4.271, 24.77], [7.989, 11.198, 28.65], [7.974, 1.398, 30.587], [1.999, 2.815, 30.601], [2.011, 4.272, 28.638], [7.989, 5.689, 24.803], [7.976, 7.096, 26.72], [2.0, 8.423, 26.749], [2.011, 9.875, 24.767], [7.942, 5.645, 28.606], [7.977, 7.096, 30.589], [2.047, 8.466, 30.555], [2.013, 9.872, 28.637], [4.044, 11.287, 24.801], [4.011, 1.395, 26.72], [5.944, 2.816, 26.751], [5.978, 4.27, 24.768], [3.998, 11.242, 28.608], [4.01, 1.398, 30.589], [5.99, 2.862, 30.554], [5.977, 4.271, 28.637], [3.998, 5.734, 24.756], [4.009, 7.096, 26.718], [5.989, 8.466, 26.707], [5.977, 9.87, 24.769], [4.042, 5.689, 28.65], [4.011, 7.095, 30.588], [5.945, 8.509, 30.6], [5.979, 9.872, 28.639]]}, "superlattice_after_relaxing": {"cell_A": [[7.99, 0.0, 0.0], [0.0, 11.3, 0.0], [0.0, 0.0, 31.578]], "symbols": ["Ge", "Ge", "Ge", "Ge", "Ge", "Ge", "Ge", "Ge", "Ge", "Ge", "Ge", "Ge", "Ge", "Ge", "Ge", "Ge", "Ge", "Ge", "Ge", "Ge", "Ge", "Ge", "Ge", "Ge", "Ge", "Ge", "Ge", "Ge", "Ge", "Ge", "Ge", "Ge", "Ge", "Ge", "Ge", "Ge", "Ge", "Ge", "Ge", "Ge", "Ge", "Ge", "Ge", "Ge", "Ge", "Ge", "Ge", "Ge", "Ge", "Ge", "Ge", "Ge", "Ge", "Ge", "Ge", "Ge", "Ge", "Ge", "Ge", "Ge", "Ge", "Ge", "Ge", "Ge", "Al", "As", "Al", "As", "Al", "As", "Al", "As", "Al", "P", "Al", "As", "Al", "As", "Al", "P", "Al", "P", "Al", "As", "Al", "As", "Al", "P", "Al", "P", "Al", "P", "Al", "P", "Al", "P", "Al", "As", "Al", "As", "Al", "As", "Al", "As", "Al", "P", "Al", "As", "Al", "As", "Al", "P", "Al", "P", "Al", "As", "Al", "As", "Al", "P", "Al", "P", "Al", "P", "Al", "P", "Al", "P"], "positions_A": [[7.988, 0.011, 1.05], [7.992, 1.52, 2.982], [2.0, 2.941, 3.003], [2.001, 4.275, 0.956], [7.99, 0.1, 4.982], [7.99, 1.507, 6.983], [1.998, 2.92, 7.003], [1.997, 4.331, 5.007], [7.99, 0.094, 8.98], [7.991, 1.511, 10.97], [1.997, 2.926, 10.997], [1.998, 4.335, 8.997], [7.99, 0.114, 12.968], [7.982, 1.429, 15.02], [1.998, 2.841, 14.941], [1.996, 4.341, 13.0], [7.99, 5.683, 1.039], [7.992, 7.167, 2.99], [1.998, 8.583, 2.999], [2.006, 9.904, 0.947], [7.99, 5.745, 4.986], [7.99, 7.159, 6.985], [1.998, 8.572, 6.995], [1.997, 9.984, 4.998], [7.99, 5.747, 8.985], [7.991, 7.155, 10.986], [1.998, 8.57, 10.997], [1.998, 9.981, 8.996], [7.988, 5.762, 12.992], [7.987, 7.1, 15.038], [1.999, 8.504, 14.931], [1.996, 9.997, 12.989], [3.997, 0.027, 1.054], [3.994, 1.522, 2.991], [5.99, 2.937, 2.989], [5.99, 4.276, 0.941], [3.996, 0.097, 4.985], [3.996, 1.506, 6.987], [5.992, 2.921, 6.996], [5.994, 4.33, 4.996], [3.995, 0.095, 8.986], [3.995, 1.51, 10.981], [5.993, 2.923, 10.994], [5.992, 4.334, 8.994], [3.995, 0.11, 12.982], [4.004, 1.431, 15.034], [5.992, 2.857, 14.937], [5.994, 4.344, 12.992], [3.996, 5.709, 0.992], [3.994, 7.168, 2.971], [5.992, 8.578, 3.002], [5.984, 9.905, 0.956], [3.995, 5.742, 4.971], [3.996, 7.157, 6.974], [5.993, 8.573, 7.001], [5.993, 9.983, 5.001], [3.995, 5.749, 8.979], [3.994, 7.154, 10.983], [5.992, 8.567, 11.012], [5.992, 9.979, 9.007], [3.998, 5.757, 12.99], [3.998, 7.101, 15.031], [5.99, 8.53, 14.978], [5.994, 9.999, 13.007], [7.936, 11.197, 16.952], [7.975, 1.306, 18.949], [2.045, 2.659, 18.916], [2.005, 4.189, 17.001], [7.988, 11.107, 20.87], [7.975, 1.315, 22.799], [1.998, 2.732, 22.794], [2.012, 4.189, 20.831], [7.99, 5.63, 17.017], [7.974, 7.011, 18.95], [1.999, 8.326, 18.963], [2.004, 9.826, 17.007], [7.941, 5.559, 20.824], [7.977, 7.012, 22.8], [2.046, 8.381, 22.757], [2.013, 9.787, 20.842], [4.049, 11.234, 16.997], [4.012, 1.301, 18.948], [5.947, 2.71, 18.972], [5.985, 4.193, 17.013], [3.998, 11.153, 20.826], [4.009, 1.316, 22.797], [5.991, 2.775, 22.755], [5.977, 4.187, 20.842], [3.995, 5.644, 17.018], [4.011, 7.011, 18.967], [5.991, 8.375, 18.916], [5.985, 9.81, 16.994], [4.042, 5.603, 20.88], [4.01, 7.013, 22.806], [5.946, 8.423, 22.797], [5.979, 9.788, 20.842], [7.94, 11.16, 24.763], [7.976, 1.315, 26.729], [2.048, 2.681, 26.69], [2.012, 4.186, 24.758], [7.989, 11.092, 28.648], [7.982, 1.338, 30.559], [1.997, 2.766, 30.593], [2.013, 4.186, 28.606], [7.989, 5.602, 24.804], [7.975, 7.013, 26.715], [2.0, 8.335, 26.731], [2.01, 9.794, 24.759], [7.944, 5.544, 28.587], [7.984, 7.026, 30.55], [2.052, 8.41, 30.556], [2.014, 9.779, 28.611], [4.043, 11.202, 24.801], [4.011, 1.31, 26.718], [5.944, 2.727, 26.734], [5.979, 4.186, 24.76], [3.997, 11.141, 28.594], [4.003, 1.343, 30.547], [5.993, 2.804, 30.545], [5.976, 4.184, 28.606], [3.998, 5.646, 24.761], [4.009, 7.013, 26.714], [5.989, 8.379, 26.678], [5.977, 9.79, 24.752], [4.04, 5.594, 28.635], [4.003, 7.012, 30.56], [5.94, 8.424, 30.556], [5.978, 9.779, 28.595]]}, "run_times": ["r²SCAN+rVV10 relaxation of a strained layer in VASP, 2 runs (4 to 32 atoms): 65 to 651 s each on 16 vCPUs (AMD EPYC, Intel Xeon).", "r²SCAN and HSE06 levels of a strained layer in VASP, 2 runs (4 to 32 atoms): 246 to 598 s each on 16 vCPUs (AMD EPYC, Intel Xeon).", "r²SCAN levels of a strained layer, without and with spin–orbit coupling, in VASP, 2 runs (4 to 32 atoms): 62 to 332 s each on 16 vCPUs (AMD EPYC, Intel Xeon).", "r²SCAN relaxation of the superlattice in VASP (128 atoms): 1,325 s on 60 vCPUs (AMD EPYC)."]}